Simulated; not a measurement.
{"formula": "NaAuI2", "space_group": "R-3m", "property": "electric field gradients and quadrupole couplings", "method": {"name": "r²SCAN+rVV10", "program": "dft", "known_error": "These runs use's own PAW data, which differ from the ground state's."}, "notes": ["The gradients are for atoms at rest. Vzz is the tensor's principal value of largest size. A coupling is the size of eQVzz/h, for the isotope's tabulated quadrupole moment Q (Stone, IAEA, INDC(NDS)-0833, 2021).", "Spin–orbit coupling is left out, which can move the gradients at and beside Au and I. In our tests it moved some heavy elements' by next to nothing, and Bi's in Bi₂Se₃ by over half.", "The remaining notes are on the crystal's structure and ground state.", "In our tests on compounds of Rh, Ir, Pd, Pt or Au with oxygen or a halogen, the gap in r²SCAN+rVV10 was typically 30 to 50% narrower than HSE06's, which may itself be too wide.", "With spin–orbit coupling a gap in r²SCAN+rVV10 is usually too narrow, so it needn't be nearer the real one than the gap without."], "values": {"sites": {"Na": {"Vzz_1e21_V_per_m2": -0.064, "asymmetry": 0.0, "isotope": "23Na", "quadrupole_coupling_size_MHz": 0.161, "highest_NQR_line_MHz": 0.081}, "Au": {"Vzz_1e21_V_per_m2": -37.4, "asymmetry": 0.0, "Vzz_axis": "along c (towards a neighbouring I)", "isotope": "197Au", "quadrupole_coupling_size_MHz": 494, "highest_NQR_line_MHz": 247}, "I": {"Vzz_1e21_V_per_m2": 48.3, "asymmetry": 0.0, "isotope": "127I", "quadrupole_coupling_size_MHz": 804, "highest_NQR_line_MHz": 241}}}, "structure": {"cell": {"a": 4.64, "c": 25.217}, "sites": [["Na", "3a", 0, 0, 0], ["Au", "3b", 0, 0, 0.5], ["I", "6c", 0, 0, 0.3988]], "relaxed_in": "r²SCAN+rVV10", "starting_structure": "a calculated one from the Alexandria database"}, "ground_state": {"method": "r²SCAN+rVV10", "program": "dft", "energy_above_hull_meV_per_atom": 126, "magnetic_order": "none"}, "notes_on_the_results": {"notes": ["By Löwdin's projections in the DFT code, Au's d orbitals hold 9.81 electrons, and dxy + dx²−y² − (dxz + dyz)/2 − dz² is +0.17, with z along the axis of Vzz. These counts move charge from anions to cations, so they compare only between sites with like neighbours, and to about 0.03 electron. A positive imbalance makes Vzz more positive, but uneven p orbitals, which aren't counted, often outweigh it.", "The gradient at Au is less sure than the known error says. Those of linear gold(I) were 11 to 38% too small, and those of square-planar gold(III) up to 1.9 mm/s off, most of all where the measured one is near zero."]}, "run_times": {"this_property": ["r²SCAN+rVV10 single point with electric field gradients (4 atoms, 256 k-points): 12 s on 4 vCPUs (Intel Xeon).", "r²SCAN+rVV10 single point (4 atoms, 256 k-points): 11 s on 4 vCPUs (Intel Xeon).", "Together these used 92 vCPU-seconds."]}}